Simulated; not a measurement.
{"formula": "Sr7Mn4O15", "space_group": "P2_1/c", "property": "phonon spectrum", "method": {"name": "harmonic phonons by finite displacements in r²SCAN+U", "program": "The DFT code for the forces and phonopy 4.13 for the interpolation, with our own scripts for the force constants and sums", "known_error": "In our tests of r²SCAN on magnetic insulators, mostly with a U, the highest optical frequency at Γ, without any longitudinal shift, was typically 1% from the measured one and at worst 35% (17 crystals), and the entropy, which lacks the spins' part, up to 22% too low (4)."}, "notes": ["The force constants are from frozen waves at 8 distinct wavevectors, on a superlattice that is at least 13 Å across.", "The LO–TO splitting is from Born charges and ε∞ found by perturbation theory with PBEsol+U, on the crystal as relaxed in PBEsol+U, with a U of 3.9 eV on Mn, so the longitudinal modes and the highest frequency are less sure than the rest.", "The sums over the modes are given whether or not the crystal survives to each temperature, and leave out anharmonicity, thermal expansion and the spins' part.", "An instability between the calculated wavevectors could be missed, as could a weak one to a uniform strain.", "The Debye temperature is that of a Debye spectrum with the same mean frequency, and can lie far from the usual one, which rests on the sound waves.", "The dispersion's lines are in the reciprocal axes of the conventional cell, and run from Γ up to the wave that doubles the primitive cell. A point with * is interpolated, which is least sure for the lowest branches, and can make a real mode imaginary. At ζ = 0 the longitudinal modes have their shift for that direction. Only the lowest and the highest modes are listed, and … stands for the rest.", "Wavevectors q are in the reciprocal axes of the conventional cell.", "The remaining notes are on the crystal's structure and ground state.", "In our tests on oxides, the gap in r²SCAN with a U missed measured ones by 0.5 eV on average, and was about as often too wide as too narrow.", "r²SCAN+U can choose the wrong magnetic order, or give one to a crystal that really has none."], "values": {"has_imaginary_modes": false, "highest_frequency_cm-1": 818, "optical_frequencies_at_gamma_cm-1": [61, 66, 71, 73, 79, 86, 86, 94, 94, 94, 98, 101, 101, 103, 106, 109, 115, 116, 119, 122, 124, 125, 128, 132, 133, 133, 137, 138, 140, 143, 148, 152, 153, 156, 159, 162, 163, 166, 166, 167, 172, 175, 178, 179, 180, 183, 183, 184, 186, 188, 201, 204, 208, 209, 209, 212, 223, 226, 228, 230, 230, 239, 242, 244, 256, 268, 274, 275, 276, 284, 289, 292, 293, 300, 301, 309, 309, 310, 315, 321, 324, 326, 330, 330, 339, 341, 341, 349, 351, 352, 357, 362, 363, 363, 367, 380, 383, 383, 389, 413, 414, 421, 422, 423, 432, 436, 436, 442, 445, 450, 452, 453, 453, 458, 460, 460, 462, 466, 471, 473, 473, 477, 479, 484, 485, 503, 516, 522, 523, 533, 539, 543, 555, 564, 595, 595, 595, 598, 604, 607, 616, 617, 621, 640, 661, 676, 683, 695, 718, 732, 780, 782, 816], "frequencies_at_zone_boundary_cm-1": {"q = (0, 1/2, 0)": [48, 48, 56, 56, 79, 79, 81, 81, 83, 83, 96, 96, 98, 98, 103, 103, 106, 106, 113, 113, 117, 117, 119, 119, 124, 124, 126, 126, 133, 133, 140, 140, 144, 144, 149, 149, 156, 156, 159, 159, 162, 162, 168, 168, 176, 176, 181, 181, 183, 183, 192, 192, 204, 204, 206, 206, 214, 214, 219, 219, 230, 230, 233, 233, 245, 245, 250, 250, 261, 261, 282, 282, 286, 286, 298, 298, 303, 303, 306, 306, 310, 310, 324, 324, 332, 332, 336, 336, 339, 339, 350, 350, 352, 352, 361, 361, 367, 367, 380, 380, 388, 388, 414, 414, 423, 423, 432, 432, 436, 436, 442, 442, 449, 449, 454, 454, 458, 458, 462, 462, 472, 472, 473, 473, 482, 482, 494, 494, 498, 498, 525, 525, 539, 539, 555, 555, 569, 569, 600, 600, 606, 606, 610, 610, 645, 645, 650, 650, 683, 683, 723, 723, 763, 763, 803, 803], "q = (0, 0, 1/2)": [49, 49, 54, 54, 71, 71, 76, 76, 79, 79, 91, 91, 98, 98, 105, 105, 107, 107, 115, 115, 117, 117, 122, 122, 128, 128, 132, 132, 137, 137, 138, 138, 142, 142, 149, 149, 159, 159, 160, 160, 168, 168, 173, 173, 178, 178, 179, 179, 183, 183, 193, 193, 195, 195, 199, 199, 211, 211, 222, 222, 225, 225, 236, 236, 244, 244, 250, 250, 260, 260, 278, 278, 281, 281, 292, 292, 302, 302, 307, 307, 315, 315, 320, 320, 332, 332, 337, 337, 343, 343, 349, 349, 356, 356, 362, 362, 367, 367, 382, 382, 406, 406, 419, 419, 424, 424, 431, 431, 437, 437, 440, 440, 448, 448, 455, 455, 461, 461, 466, 466, 473, 473, 475, 475, 479, 479, 490, 490, 500, 500, 527, 527, 549, 549, 559, 559, 585, 585, 598, 598, 605, 605, 612, 612, 618, 618, 652, 652, 678, 678, 708, 708, 768, 768, 816, 816], "q = (1/2, 0, 0)": [58, 68, 71, 75, 76, 81, 87, 88, 89, 89, 94, 95, 99, 104, 106, 107, 107, 107, 118, 118, 118, 121, 122, 125, 126, 126, 130, 130, 131, 132, 137, 138, 142, 144, 146, 146, 151, 154, 160, 163, 163, 163, 166, 171, 171, 173, 175, 176, 179, 185, 185, 190, 195, 202, 207, 208, 208, 216, 216, 218, 223, 230, 239, 241, 246, 247, 248, 248, 264, 271, 273, 282, 282, 285, 287, 290, 296, 302, 305, 306, 307, 315, 324, 326, 332, 334, 334, 341, 341, 344, 349, 350, 353, 354, 360, 363, 364, 367, 372, 384, 392, 393, 412, 413, 420, 424, 424, 433, 433, 434, 439, 439, 442, 447, 447, 452, 458, 459, 461, 466, 466, 467, 471, 475, 487, 488, 495, 498, 499, 513, 519, 537, 541, 543, 545, 555, 562, 577, 597, 600, 601, 614, 615, 618, 622, 663, 664, 666, 688, 696, 700, 730, 733, 777, 781, 813], "q = (0, 1/2, 1/2)": [64, 64, 65, 65, 79, 79, 79, 79, 85, 85, 92, 92, 95, 95, 104, 104, 108, 108, 112, 112, 120, 120, 122, 122, 126, 126, 126, 126, 137, 137, 139, 139, 143, 143, 148, 148, 149, 149, 158, 158, 163, 163, 172, 172, 174, 174, 183, 183, 186, 186, 189, 189, 194, 194, 209, 209, 210, 210, 218, 218, 228, 228, 236, 236, 242, 242, 254, 254, 266, 266, 267, 267, 288, 288, 291, 291, 301, 301, 310, 310, 313, 313, 324, 324, 332, 332, 333, 333, 341, 341, 352, 352, 357, 357, 361, 361, 369, 369, 388, 388, 396, 396, 424, 424, 426, 426, 428, 428, 431, 431, 441, 441, 447, 447, 455, 455, 459, 459, 464, 464, 469, 469, 476, 476, 479, 479, 484, 484, 502, 502, 526, 526, 551, 551, 557, 557, 560, 560, 603, 603, 604, 604, 608, 608, 649, 649, 652, 652, 678, 678, 707, 707, 773, 773, 805, 805], "q = (1/2, 1/2, 0)": [64, 64, 69, 69, 83, 83, 87, 87, 91, 91, 94, 94, 99, 99, 103, 103, 112, 112, 115, 115, 120, 120, 123, 123, 124, 124, 131, 131, 137, 137, 140, 140, 143, 143, 148, 148, 159, 159, 164, 164, 167, 167, 171, 171, 174, 174, 179, 179, 182, 182, 186, 186, 195, 195, 197, 197, 211, 211, 218, 218, 225, 225, 232, 232, 246, 246, 248, 248, 265, 265, 274, 274, 284, 284, 292, 292, 304, 304, 307, 307, 309, 309, 327, 327, 332, 332, 337, 337, 341, 341, 345, 345, 350, 350, 361, 361, 369, 369, 382, 382, 391, 391, 412, 412, 423, 423, 427, 427, 432, 432, 443, 443, 447, 447, 454, 454, 457, 457, 464, 464, 468, 468, 475, 475, 481, 481, 497, 497, 514, 514, 527, 527, 536, 536, 551, 551, 560, 560, 592, 592, 605, 605, 622, 622, 650, 650, 660, 660, 683, 683, 722, 722, 753, 753, 802, 802], "q = (1/2, 0, 1/2)": [69, 69, 72, 72, 78, 78, 89, 89, 90, 90, 92, 92, 101, 101, 104, 104, 107, 107, 115, 115, 122, 122, 125, 125, 128, 128, 133, 133, 137, 137, 138, 138, 146, 146, 149, 149, 155, 155, 160, 160, 162, 162, 165, 165, 175, 175, 178, 178, 183, 183, 188, 188, 194, 194, 200, 200, 209, 209, 216, 216, 230, 230, 233, 233, 245, 245, 254, 254, 261, 261, 275, 275, 283, 283, 288, 288, 300, 300, 306, 306, 307, 307, 329, 329, 332, 332, 339, 339, 343, 343, 349, 349, 355, 355, 359, 359, 366, 366, 380, 380, 405, 405, 413, 413, 423, 423, 429, 429, 430, 430, 437, 437, 441, 441, 454, 454, 458, 458, 465, 465, 468, 468, 478, 478, 485, 485, 496, 496, 505, 505, 528, 528, 540, 540, 551, 551, 567, 567, 596, 596, 609, 609, 616, 616, 644, 644, 672, 672, 681, 681, 706, 706, 766, 766, 802, 802], "q = (1/2, 1/2, 1/2)": [70, 70, 73, 73, 82, 82, 83, 83, 92, 92, 99, 99, 101, 101, 104, 104, 106, 106, 106, 106, 120, 120, 125, 125, 125, 125, 133, 133, 135, 135, 143, 143, 150, 150, 157, 157, 159, 159, 163, 163, 165, 165, 173, 173, 176, 176, 177, 177, 186, 186, 188, 188, 190, 190, 201, 201, 207, 207, 209, 209, 217, 217, 234, 234, 238, 238, 253, 253, 271, 271, 275, 275, 284, 284, 286, 286, 300, 300, 307, 307, 308, 308, 328, 328, 332, 332, 339, 339, 340, 340, 347, 347, 352, 352, 358, 358, 371, 371, 393, 393, 393, 393, 418, 418, 420, 420, 429, 429, 431, 431, 437, 437, 447, 447, 454, 454, 455, 455, 471, 471, 472, 472, 476, 476, 477, 477, 493, 493, 500, 500, 535, 535, 543, 543, 552, 552, 556, 556, 592, 592, 604, 604, 621, 621, 655, 655, 668, 668, 675, 675, 709, 709, 765, 765, 802, 802]}, "dispersion_cm-1": {"(ζ, 0, 0)": {"ζ = 0": [0, 0, 0, 62, 66, 71, 75, 79, 86, 86, 94, 94, 96, 98, 101, 101, 103, "…", 726, 732, 782, 782, 816], "ζ = 1/4*": [41, 44, 64, 72, 74, 78, 78, 83, 85, 90, 92, 99, 100, 102, 102, "…", 728, 733, 779, 782, 814], "ζ = 1/2": [58, 68, 71, 75, 75, 81, 87, 88, 89, 89, 94, 95, 99, 104, 106, "…", 730, 733, 777, 781, 813]}, "(0, ζ, 0)": {"ζ = 0": [0, 0, 0, 61, 66, 71, 73, 79, 86, 86, 94, 94, 94, 98, 101, 101, 103, "…", 732, 740, 780, 782, 816], "ζ = 1/4*": [27, 30, 52, 62, 69, 72, 75, 79, 84, 85, 87, 95, 97, 99, 101, "…", 727, 750, 773, 792, 813], "ζ = 1/2": [48, 48, 56, 56, 79, 79, 81, 81, 83, 83, 96, 96, 98, 98, 103, 103, 106, 106, 113, 113, 117, 117, 119, 119, 124, 124, 126, 126, 133, 133, "…", 650, 650, 683, 683, 723, 723, 763, 763, 803, 803]}, "(0, 0, ζ)": {"ζ = 0": [0, 0, 0, 62, 66, 71, 78, 79, 86, 86, 94, 94, 94, 98, 101, 103, 103, "…", 732, 740, 782, 809, 816], "ζ = 1/4*": [26, 28, 48, 63, 68, 69, 71, 78, 83, 87, 90, 92, 95, 97, 102, "…", 720, 753, 778, 812, 817], "ζ = 1/2": [49, 49, 54, 54, 71, 71, 76, 76, 79, 79, 91, 91, 98, 98, 105, 105, 107, 107, 115, 115, 117, 117, 122, 122, 128, 128, 132, 132, 137, 137, "…", 652, 652, 678, 678, 708, 708, 768, 768, 816, 816]}}, "density_of_states": {"bin_width_cm-1": 50, "percent_of_modes": [0, 8, 14, 12, 8, 6, 10, 7, 8, 9, 4, 3, 4, 3, 1, 1, 1]}, "mean_frequency_cm-1": 325, "mean_frequency_by_element_cm-1": {"Sr": 138, "Mn": 347, "O": 406}, "debye_temperature_of_the_mean_frequency_K": 624, "widest_gap_cm-1": 0, "zero_point_energy_meV_per_atom": 60.5, "vibrational_free_energy_meV_per_atom": {"50 K": 60, "100 K": 58, "200 K": 48, "298 K": 30, "600 K": -64, "1000 K": -244}, "vibrational_entropy_J_per_K_mol_atoms": {"50 K": 1.5, "100 K": 5.6, "200 K": 14.3, "298 K": 21.5, "600 K": 36.8, "1000 K": 49.0}, "isochoric_heat_capacity_J_per_K_mol_atoms": {"50 K": 3.5, "100 K": 8.9, "200 K": 16.2, "298 K": 19.8, "600 K": 23.4, "1000 K": 24.4}, "isochoric_specific_heat_at_298_K_J_per_g_K": 0.48, "mean_on_site_force_constant_N_per_m": {"Sr": 117, "Mn": 470, "O": 184}, "rms_displacement_along_one_axis_at_298_K_Å": {"Sr": 0.083, "Mn": 0.059, "O": 0.088}, "rms_displacement_along_one_axis_at_0_K_Å": {"Sr": 0.04, "Mn": 0.035, "O": 0.058}, "rms_displacement_by_axis_at_298_K_Å": {"Sr": {"a": 0.073, "b": 0.082, "c": 0.092}, "Mn": {"a": 0.059, "b": 0.06, "c": 0.058}, "O": {"a": 0.087, "b": 0.091, "c": 0.085}}}, "structure": {"cell": {"a": 6.821, "b": 9.629, "c": 10.378, "beta": 91.85}, "sites": [["Sr", "2a", 0, 0, 0], ["Sr", "4e", 0.1493, 0.1497, 0.303], ["Sr", "4e", 0.3223, 0.0026, 0.6677], ["Sr", "4e", 0.4982, 0.6859, 0.4655], ["Mn", "4e", 0.0758, 0.666, 0.9259], ["Mn", "4e", 0.2784, 0.6693, 0.7212], ["O", "2c", 0, 0, 0.5], ["O", "4e", 0.007, 0.6008, 0.7537], ["O", "4e", 0.1629, 0.245, 0.5479], ["O", "4e", 0.1784, 0.6754, 0.3377], ["O", "4e", 0.1831, 0.7246, 0.083], ["O", "4e", 0.3372, 0.5818, 0.8842], ["O", "4e", 0.3396, 0.5185, 0.6237], ["O", "4e", 0.476, 0.2473, 0.7879]], "relaxed_in": "r²SCAN+U (U = 1.7 eV on Mn)", "starting_structure": "a calculated one from the Materials Project"}, "ground_state": {"method": "r²SCAN+U", "program": "dft", "energy_above_hull_meV_per_atom": 0, "magnetic_order": "antiferromagnetic"}, "notes_on_the_results": {"notes": ["The optical frequencies at Γ are without the shift of the longitudinal modes, which takes none above the highest.", "The zone's boundary is listed only where a wave doubles the cell. The softest mode there has 68% of its kinetic energy on Sr, 19% on O and 13% on Mn. Sr moves furthest.", "The spectrum has no gap wider than 6 cm⁻¹.", "The forces are those of its calculated antiferromagnetic order at 0 K."]}, "run_times": {"this_property": ["r²SCAN+U single point, 364 runs (spin-polarised): from 41 s (52 atoms, 32 k-points) to 11 min (104 atoms, 16 k-points) on 16 vCPUs, summing to 22 h.", "PBEsol+U single point, 2 runs (52 atoms, spin-polarised): 24 s (16 k-points) and 91 s (60 k-points) on 16 vCPUs (Intel Xeon).", "PBEsol+U relaxation (52 atoms, 16 k-points, spin-polarised, 5 steps): 49 s on 16 vCPUs (Intel Xeon).", "PBEsol+U single point with band energies, 3 runs (52 atoms, 60 k-points, spin-polarised): from 89 s (bands at 15 k-points) to 3.1 min (bands at 48 k-points) on 16 vCPUs (Intel Xeon), summing to 6.8 min.", "PBEsol+U DFPT permittivity and Born charges with their ground state (52 atoms, 24 k-points, further k-points of its own for the field's response, spin-polarised): 6.1 min on 16 vCPUs (Intel Xeon).", "phonopy, phonon spectrum and thermal properties from given force constants (52 atoms): 42 s on 4 vCPUs (Intel Xeon).", "phonopy, phonon density of states from given force constants (52 atoms): 5 s on 4 vCPUs (Intel Xeon).", "phonopy, phonon dispersion from given force constants (52 atoms): 3 s on 4 vCPUs (Intel Xeon).", "Together these used 363 vCPU-hours."]}}